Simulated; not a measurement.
{"material": "amorphous Tm₀.₉Ga₀.₁O₁.₅ on GaN", "family": "amorphous insulators on GaN and silicon carbide", "design": {"channel": "GaN", "host": "Tm", "guest": "Ga", "share": 0.1, "nitrogen": 0}, "what": "one periodic stack of amorphous Tm₀.₉Ga₀.₁O₁.₅ and GaN(0001), with two interfaces", "formula": "Ga124Tm38H18N120O72", "method": "Quenched from the melt with the learned potential PET-MAD, and partly relaxed in r²SCAN (our DFT code) with the channel's inner planes held. The barriers use this stack's line-up, HSE06 edges for the channel, and dielectric-dependent PBE0 edges for the vibrating glass. The channel is two mirrored halves, whose backs are capped with hydrogen and face each other across a gap.", "check_against_measurements": {"summary": "Barriers for holes were compared with 18 photoemission values from three groups, mostly of simple oxides on GaN. A change of insulator within one group's values was 0.63 eV off, against 1.03 eV for predicting no change, but among the metal oxides alone it was hardly better than predicting no change. Barriers for electrons failed the same check (1.6 eV off, no better than no change), and oxynitrides, the interface's own dipole and the other properties are unchecked.", "properties": {"barrier for holes": {"bar": "missed, with an error in a change of 0.63 eV, where 0.5 was allowed and predicting no change gives 1.03", "least_change_taken_as_resolved": "0.65 eV"}}, "failed": {"barrier for electrons": "an error in a change of 1.63 eV, against a bar of 0.50 and 1.60 for predicting no change"}}, "known_limit": "Against 12 measured cases on GaN and SiC, ten of this method's conduction edges were within about 0.8 eV, as often high as low. MgO's was about 3 eV too low, and that of an oxide of Al and Ti 1.5 eV too high. So a change in the barrier for electrons between insulators was no better than predicting none. Where our DFT code holds a lanthanide's 4f shell in the core, it uses pslibrary's PAW files with an added f projector. That projector was set by agreement with VASP, so a repeat in VASP isn't wholly independent.", "caveats": ["The learned potential treated Tm as Lu. DFT has Tm with its 4f shell in the core, so the edges leave out any 4f levels.", "By our own rule, a cell is partly crystallised if its cations' strongest Bragg peak is over half a perfect crystal's. Glassy ones have 0.15 to 0.4 of it, and some lie between.", "The hybrid's gaps of these glasses can miss those of real films by about 2 eV either way. Silica's is 9.9 eV against a measured 8.9 (Afanas'ev and Stesmans, 2000), and MgO's barriers on GaN are 2.3 eV for holes and 0.1 for electrons, against a measured 1.2 and 2.8 (Supardan and colleagues, 2019)."], "quench_ps": 13.8, "partly_crystallised": false, "strongest_bragg_peak_of_the_cations": 0.321, "barriers_ev": {"electrons": 1.533, "holes": 0.975}, "r2scan_gap_at_one_k_point_ev": 1.721, "largest_force_left_ev_angstrom": 0.107, "structure_from_learned_potential": {"lattice_angstrom": [[9.567, 5.524, 0.0], [-9.567, 5.524, 0.0], [0.0, 0.0, 45.744]], "sites_fractional": [["Ga", 0.9974, 0.5028, 0.6128], ["Ga", 0.1623, 0.841, 0.6147], ["Ga", 0.9927, 0.0012, 0.6133], ["Ga", 0.1667, 0.3383, 0.614], ["Ga", 0.3289, 0.6749, 0.6136], ["Ga", 0.3331, 0.1689, 0.6128], ["Ga", 0.4983, 0.5032, 0.6134], ["Ga", 0.6625, 0.8347, 0.614], ["Ga", 0.495, 0.0014, 0.6125], ["Ga", 0.665, 0.335, 0.6123], ["Ga", 0.8337, 0.6684, 0.6131], ["Ga", 0.8332, 0.1707, 0.6113], ["N", 0.1621, 0.6725, 0.5998], ["N", 0.3309, 0.0024, 0.5986], ["N", 0.1643, 0.1696, 0.6001], ["N", 0.3329, 0.507, 0.6001], ["N", 0.4979, 0.8363, 0.5994], ["N", 0.4996, 0.3371, 0.5995], ["N", 0.6656, 0.6689, 0.5998], ["N", 0.8277, 0.0013, 0.5989], ["N", 0.6636, 0.168, 0.5992], ["N", 0.8299, 0.5003, 0.5988], ["N", 0.9962, 0.8365, 0.5993], ["N", 0.0004, 0.3368, 0.5989], ["Ga", 0.1662, 0.6678, 0.5569], ["Ga", 0.3327, 0.9999, 0.5564], ["Ga", 0.1662, 0.167, 0.557], ["Ga", 0.3333, 0.501, 0.557], ["Ga", 0.5, 0.8335, 0.5566], ["Ga", 0.5, 0.3339, 0.5565], ["Ga", 0.6667, 0.667, 0.5569], ["Ga", 0.8326, 0.9996, 0.5564], ["Ga", 0.666, 0.1666, 0.5563], ["Ga", 0.833, 0.5001, 0.5563], ["Ga", 0.9999, 0.8337, 0.5567], ["Ga", 0.0007, 0.334, 0.5564], ["N", 0.0, 0.5, 0.5426], ["N", 0.1667, 0.8333, 0.5426], ["N", 0.0, 0.0, 0.5426], ["N", 0.1667, 0.3333, 0.5426], ["N", 0.3333, 0.6667, 0.5426], ["N", 0.3333, 0.1667, 0.5426], ["N", 0.5, 0.5, 0.5426], ["N", 0.6667, 0.8333, 0.5426], ["N", 0.5, 0.0, 0.5426], ["N", 0.6667, 0.3333, 0.5426], ["N", 0.8333, 0.6667, 0.5426], ["N", 0.8333, 0.1667, 0.5426], ["Ga", 0.0, 0.5, 0.4998], ["Ga", 0.1667, 0.8333, 0.4998], ["Ga", 0.0, 0.0, 0.4998], ["Ga", 0.1667, 0.3333, 0.4998], ["Ga", 0.3333, 0.6667, 0.4998], ["Ga", 0.3333, 0.1667, 0.4998], ["Ga", 0.5, 0.5, 0.4998], ["Ga", 0.6667, 0.8333, 0.4998], ["Ga", 0.5, 0.0, 0.4998], ["Ga", 0.6667, 0.3333, 0.4998], ["Ga", 0.8333, 0.6667, 0.4998], ["Ga", 0.8333, 0.1667, 0.4998], ["N", 0.1667, 0.6667, 0.4858], ["N", 0.3333, 1.0, 0.4858], ["N", 0.1667, 0.1667, 0.4858], ["N", 0.3333, 0.5, 0.4858], ["N", 0.5, 0.8333, 0.4858], ["N", 0.5, 0.3333, 0.4858], ["N", 0.6667, 0.6667, 0.4858], ["N", 0.8333, 1.0, 0.4858], ["N", 0.6667, 0.1667, 0.4858], ["N", 0.8333, 0.5, 0.4858], ["N", 0.0, 0.8333, 0.4858], ["N", 1.0, 0.3333, 0.4858], ["Ga", 0.1667, 0.6667, 0.443], ["Ga", 0.3333, 1.0, 0.443], ["Ga", 0.1667, 0.1667, 0.443], ["Ga", 0.3333, 0.5, 0.443], ["Ga", 0.5, 0.8333, 0.443], ["Ga", 0.5, 0.3333, 0.443], ["Ga", 0.6667, 0.6667, 0.443], ["Ga", 0.8333, 1.0, 0.443], ["Ga", 0.6667, 0.1667, 0.443], ["Ga", 0.8333, 0.5, 0.443], ["Ga", 0.0, 0.8333, 0.443], ["Ga", 1.0, 0.3333, 0.443], ["N", 0.0, 0.5, 0.429], ["N", 0.1667, 0.8333, 0.429], ["N", 0.0, 0.0, 0.429], ["N", 0.1667, 0.3333, 0.429], ["N", 0.3333, 0.6667, 0.429], ["N", 0.3333, 0.1667, 0.429], ["N", 0.5, 0.5, 0.429], ["N", 0.6667, 0.8333, 0.429], ["N", 0.5, 0.0, 0.429], ["N", 0.6667, 0.3333, 0.429], ["N", 0.8333, 0.6667, 0.429], ["N", 0.8333, 0.1667, 0.429], ["Ga", 0.0, 0.5, 0.3863], ["Ga", 0.1667, 0.8333, 0.3863], ["Ga", 0.0, 0.0, 0.3863], ["Ga", 0.1667, 0.3333, 0.3863], ["Ga", 0.3333, 0.6667, 0.3863], ["Ga", 0.3333, 0.1667, 0.3863], ["Ga", 0.5, 0.5, 0.3863], ["Ga", 0.6667, 0.8333, 0.3863], ["Ga", 0.5, 0.0, 0.3863], ["Ga", 0.6667, 0.3333, 0.3863], ["Ga", 0.8333, 0.6667, 0.3863], ["Ga", 0.8333, 0.1667, 0.3863], ["N", 0.1667, 0.6667, 0.3723], ["N", 0.3333, 1.0, 0.3723], ["N", 0.1667, 0.1667, 0.3723], ["N", 0.3333, 0.5, 0.3723], ["N", 0.5, 0.8333, 0.3723], ["N", 0.5, 0.3333, 0.3723], ["N", 0.6667, 0.6667, 0.3723], ["N", 0.8333, 1.0, 0.3723], ["N", 0.6667, 0.1667, 0.3723], ["N", 0.8333, 0.5, 0.3723], ["N", 0.0, 0.8333, 0.3723], ["N", 1.0, 0.3333, 0.3723], ["H", 0.3333, 1.0, 0.35], ["H", 0.1667, 0.1667, 0.35], ["H", 0.3333, 0.5, 0.35], ["H", 0.5, 0.8333, 0.35], ["H", 0.6667, 0.6667, 0.35], ["H", 0.6667, 0.1667, 0.35], ["H", 0.8333, 0.5, 0.35], ["H", 0.0, 0.8333, 0.35], ["H", 1.0, 0.3333, 0.35], ["Ga", 0.0013, 0.5, 0.0081], ["Ga", 0.1683, 0.8341, 0.0008], ["Ga", 0.9987, 0.9951, 0.9986], ["Ga", 0.1697, 0.3306, 0.008], ["Ga", 0.3371, 0.6627, 0.9994], ["Ga", 0.3337, 0.1647, 0.0009], ["Ga", 0.5055, 0.4984, 0.0012], ["Ga", 0.6689, 0.8314, 0.9979], ["Ga", 0.5031, 0.9995, 0.999], ["Ga", 0.6595, 0.3248, 0.999], ["Ga", 0.8363, 0.6648, 0.9964], ["Ga", 0.8347, 0.166, 0.9992], ["N", 0.1705, 0.6655, 0.0142], ["N", 0.337, 0.9996, 0.0144], ["N", 0.1634, 0.1614, 0.0148], ["N", 0.3358, 0.4981, 0.0148], ["N", 0.5018, 0.8306, 0.0134], ["N", 0.4991, 0.3303, 0.0152], ["N", 0.6727, 0.6671, 0.0133], ["N", 0.8344, 0.9989, 0.0133], ["N", 0.668, 0.1649, 0.014], ["N", 0.8313, 0.4958, 0.0128], ["N", 0.999, 0.8284, 0.0138], ["N", 0.0028, 0.333, 0.0149], ["Ga", 0.1695, 0.669, 0.0576], ["Ga", 0.3348, 0.0002, 0.0568], ["Ga", 0.166, 0.1634, 0.0578], ["Ga", 0.3357, 0.5019, 0.0579], ["Ga", 0.5015, 0.8341, 0.0561], ["Ga", 0.4999, 0.3328, 0.0571], ["Ga", 0.6686, 0.6681, 0.0561], ["Ga", 0.8332, 0.9991, 0.056], ["Ga", 0.6662, 0.1662, 0.0564], ["Ga", 0.8302, 0.5, 0.0569], ["Ga", 0.9991, 0.8322, 0.0563], ["Ga", 0.9985, 0.3313, 0.0587], ["N", 0.0, 0.5, 0.0708], ["N", 0.1667, 0.8333, 0.0708], ["N", 0.0, 0.0, 0.0708], ["N", 0.1667, 0.3333, 0.0708], ["N", 0.3333, 0.6667, 0.0708], ["N", 0.3333, 0.1667, 0.0708], ["N", 0.5, 0.5, 0.0708], ["N", 0.6667, 0.8333, 0.0708], ["N", 0.5, 0.0, 0.0708], ["N", 0.6667, 0.3333, 0.0708], ["N", 0.8333, 0.6667, 0.0708], ["N", 0.8333, 0.1667, 0.0708], ["Ga", 0.0, 0.5, 0.1136], ["Ga", 0.1667, 0.8333, 0.1136], ["Ga", 0.0, 0.0, 0.1136], ["Ga", 0.1667, 0.3333, 0.1136], ["Ga", 0.3333, 0.6667, 0.1136], ["Ga", 0.3333, 0.1667, 0.1136], ["Ga", 0.5, 0.5, 0.1136], ["Ga", 0.6667, 0.8333, 0.1136], ["Ga", 0.5, 0.0, 0.1136], ["Ga", 0.6667, 0.3333, 0.1136], ["Ga", 0.8333, 0.6667, 0.1136], ["Ga", 0.8333, 0.1667, 0.1136], ["N", 0.1667, 0.6667, 0.1275], ["N", 0.3333, 1.0, 0.1275], ["N", 0.1667, 0.1667, 0.1275], ["N", 0.3333, 0.5, 0.1275], ["N", 0.5, 0.8333, 0.1275], ["N", 0.5, 0.3333, 0.1275], ["N", 0.6667, 0.6667, 0.1275], ["N", 0.8333, 1.0, 0.1275], ["N", 0.6667, 0.1667, 0.1275], ["N", 0.8333, 0.5, 0.1275], ["N", 0.0, 0.8333, 0.1275], ["N", 1.0, 0.3333, 0.1275], ["Ga", 0.1667, 0.6667, 0.1703], ["Ga", 0.3333, 1.0, 0.1703], ["Ga", 0.1667, 0.1667, 0.1703], ["Ga", 0.3333, 0.5, 0.1703], ["Ga", 0.5, 0.8333, 0.1703], ["Ga", 0.5, 0.3333, 0.1703], ["Ga", 0.6667, 0.6667, 0.1703], ["Ga", 0.8333, 1.0, 0.1703], ["Ga", 0.6667, 0.1667, 0.1703], ["Ga", 0.8333, 0.5, 0.1703], ["Ga", 0.0, 0.8333, 0.1703], ["Ga", 1.0, 0.3333, 0.1703], ["N", 0.0, 0.5, 0.1843], ["N", 0.1667, 0.8333, 0.1843], ["N", 0.0, 0.0, 0.1843], ["N", 0.1667, 0.3333, 0.1843], ["N", 0.3333, 0.6667, 0.1843], ["N", 0.3333, 0.1667, 0.1843], ["N", 0.5, 0.5, 0.1843], ["N", 0.6667, 0.8333, 0.1843], ["N", 0.5, 0.0, 0.1843], ["N", 0.6667, 0.3333, 0.1843], ["N", 0.8333, 0.6667, 0.1843], ["N", 0.8333, 0.1667, 0.1843], ["Ga", 0.0, 0.5, 0.2271], ["Ga", 0.1667, 0.8333, 0.2271], ["Ga", 0.0, 0.0, 0.2271], ["Ga", 0.1667, 0.3333, 0.2271], ["Ga", 0.3333, 0.6667, 0.2271], ["Ga", 0.3333, 0.1667, 0.2271], ["Ga", 0.5, 0.5, 0.2271], ["Ga", 0.6667, 0.8333, 0.2271], ["Ga", 0.5, 0.0, 0.2271], ["Ga", 0.6667, 0.3333, 0.2271], ["Ga", 0.8333, 0.6667, 0.2271], ["Ga", 0.8333, 0.1667, 0.2271], ["N", 0.1667, 0.6667, 0.2411], ["N", 0.3333, 1.0, 0.2411], ["N", 0.1667, 0.1667, 0.2411], ["N", 0.3333, 0.5, 0.2411], ["N", 0.5, 0.8333, 0.2411], ["N", 0.5, 0.3333, 0.2411], ["N", 0.6667, 0.6667, 0.2411], ["N", 0.8333, 1.0, 0.2411], ["N", 0.6667, 0.1667, 0.2411], ["N", 0.8333, 0.5, 0.2411], ["N", 0.0, 0.8333, 0.2411], ["N", 1.0, 0.3333, 0.2411], ["H", 0.3333, 1.0, 0.2634], ["H", 0.1667, 0.1667, 0.2634], ["H", 0.3333, 0.5, 0.2634], ["H", 0.5, 0.8333, 0.2634], ["H", 0.6667, 0.6667, 0.2634], ["H", 0.6667, 0.1667, 0.2634], ["H", 0.8333, 0.5, 0.2634], ["H", 0.0, 0.8333, 0.2634], ["H", 1.0, 0.3333, 0.2634], ["O", 0.6375, 0.3225, 0.9597], ["Tm", 0.2984, 0.417, 0.7411], ["Tm", 0.2247, 0.0055, 0.8665], ["O", 0.6749, 0.8309, 0.9573], ["Tm", 0.4203, 0.6462, 0.812], ["O", 0.6881, 0.4989, 0.6973], ["Tm", 0.4947, 0.6366, 0.9312], ["O", 0.895, 0.4529, 0.7079], ["O", 0.8253, 0.1773, 0.6524], ["O", 0.3126, 0.1025, 0.816], ["O", 0.6893, 0.6774, 0.9], ["O", 0.0908, 0.339, 0.7617], ["O", 0.9541, 0.1226, 0.7982], ["Ga", 0.6578, 0.157, 0.6683], ["Tm", 0.6391, 0.7997, 0.8697], ["O", 0.8936, 0.4923, 0.8893], ["O", 0.1839, 0.9407, 0.7115], ["O", 0.9776, 0.8225, 0.7932], ["Tm", 0.7042, 0.0536, 0.9334], ["O", 0.2672, 0.5857, 0.8536], ["O", 0.6248, 0.1148, 0.7993], ["Tm", 0.6119, 0.7514, 0.7455], ["O", 0.1372, 0.1329, 0.8494], ["Tm", 0.7626, 0.3519, 0.8085], ["O", 0.6254, 0.4014, 0.9045], ["O", 0.494, 0.5026, 0.6546], ["O", 0.3757, 0.4472, 0.907], ["O", 0.78, 0.9581, 0.9041], ["O", 0.6855, 0.0957, 0.703], ["Tm", 0.719, 0.5375, 0.8665], ["O", 0.3182, 0.2722, 0.7705], ["O", 0.3873, 0.9988, 0.7631], ["Tm", 0.249, 0.4002, 0.8701], ["O", 0.8528, 0.5793, 0.8275], ["O", 0.8542, 0.1942, 0.9606], ["O", 0.7247, 0.9935, 0.7568], ["O", 0.9756, 0.0059, 0.6534], ["Tm", 0.7274, 0.9903, 0.8075], ["O", 0.6458, 0.7811, 0.7925], ["Ga", 0.895, 0.3338, 0.8773], ["O", 0.0338, 0.9492, 0.8988], ["O", 0.9758, 0.4911, 0.6526], ["Ga", 0.8324, 0.4994, 0.6728], ["O", 0.1898, 0.8275, 0.8396], ["O", 0.3055, 0.754, 0.7926], ["O", 0.178, 0.4846, 0.711], ["O", 0.5017, 0.4991, 0.962], ["O", 0.8148, 0.9348, 0.8445], ["O", 0.173, 0.881, 0.654], ["Tm", 0.3092, 0.1225, 0.7409], ["O", 0.8319, 0.6499, 0.6534], ["Tm", 0.0069, 0.3493, 0.6809], ["Tm", 0.3309, 0.7909, 0.8682], ["Tm", 0.5554, 0.203, 0.8807], ["O", 0.3535, 0.1535, 0.9013], ["Tm", 0.0977, 0.0438, 0.8034], ["O", 0.6282, 0.4306, 0.7869], ["Tm", 0.0656, 0.3401, 0.8095], ["O", 0.0373, 0.2931, 0.8841], ["O", 0.4956, 0.0122, 0.6538], ["O", 0.8437, 0.6506, 0.9558], ["O", 0.3114, 0.1657, 0.9618], ["O", 0.1863, 0.8372, 0.9615], ["Tm", 0.6814, 0.6749, 0.6794], ["O", 0.8741, 0.283, 0.838], ["O", 0.7891, 0.3218, 0.7593], ["O", 0.6001, 0.3338, 0.8441], ["Tm", 0.4846, 0.3316, 0.6825], ["Tm", 0.1584, 0.0581, 0.6767], ["O", 0.7329, 0.2035, 0.8997], ["Tm", 0.3374, 0.5445, 0.677], ["Tm", 0.9479, 0.1222, 0.749], ["Tm", 0.9812, 0.8196, 0.7414], ["O", 0.5124, 0.9928, 0.9584], ["O", 0.3938, 0.8158, 0.7214], ["Tm", 0.0181, 0.4776, 0.7462], ["O", 0.3393, 0.6514, 0.9595], ["O", 0.6665, 0.3228, 0.6554], ["Tm", 0.8135, 0.0041, 0.6808], ["O", 0.3252, 0.7007, 0.6542], ["O", 0.4228, 0.5863, 0.7678], ["Tm", 0.6971, 0.4378, 0.7408], ["O", 0.2861, 0.4016, 0.8221], ["O", 0.8023, 0.8452, 0.7115], ["O", 0.0016, 0.4811, 0.795], ["O", 0.6623, 0.8289, 0.6543], ["Tm", 0.7464, 0.6611, 0.8004], ["O", 0.0059, 0.9762, 0.9594], ["O", 0.5951, 0.6082, 0.8398], ["Tm", 0.4311, 0.3283, 0.8102], ["Tm", 0.4493, 0.3278, 0.9331], ["Tm", 0.0643, 0.6909, 0.8069], ["Tm", 0.6154, 0.1084, 0.7469], ["Tm", 0.3217, 0.8609, 0.6799], ["O", 0.075, 0.0307, 0.755], ["Tm", 0.9581, 0.0706, 0.8759], ["O", 0.4705, 0.789, 0.9032], ["O", 0.2454, 0.8647, 0.9028], ["O", 0.3434, 0.1785, 0.6529], ["Tm", 0.1833, 0.9937, 0.934], ["Tm", 0.8437, 0.831, 0.9303], ["O", 0.5281, 0.2385, 0.7246], ["Ga", 0.2953, 0.8056, 0.7538], ["O", 0.2945, 0.2579, 0.7072], ["O", 0.7655, 0.6606, 0.7529], ["O", 0.9832, 0.1684, 0.7044], ["O", 0.1726, 0.3676, 0.654], ["Tm", 0.7964, 0.4621, 0.9318], ["O", 0.4946, 0.5883, 0.7104], ["O", 0.4325, 0.0183, 0.8589], ["Tm", 0.3435, 0.8228, 0.9377], ["O", 0.094, 0.7046, 0.7538], ["O", 0.516, 0.8464, 0.8371], ["Tm", 0.4109, 0.9761, 0.8121]]}, "structure_after_r2scan": {"lattice_angstrom": [[9.567, 5.524, 0.0], [-9.567, 5.524, 0.0], [0.0, 0.0, 45.744]], "sites_fractional": [["Ga", 0.9977, 0.5018, 0.6125], ["Ga", 0.1618, 0.8399, 0.6148], ["Ga", 0.9941, 0.0009, 0.6128], ["Ga", 0.1716, 0.3418, 0.614], ["Ga", 0.3287, 0.6753, 0.6132], ["Ga", 0.3318, 0.1671, 0.6135], ["Ga", 0.499, 0.5034, 0.6143], ["Ga", 0.6628, 0.8319, 0.6142], ["Ga", 0.4959, 0.0011, 0.6126], ["Ga", 0.6651, 0.3338, 0.6127], ["Ga", 0.8343, 0.6657, 0.6134], ["Ga", 0.8335, 0.1693, 0.6112], ["N", 0.1617, 0.672, 0.5994], ["N", 0.3313, 0.002, 0.5988], ["N", 0.1655, 0.1704, 0.6], ["N", 0.3362, 0.5095, 0.5996], ["N", 0.4996, 0.8367, 0.5994], ["N", 0.4992, 0.3361, 0.6], ["N", 0.6668, 0.6673, 0.5999], ["N", 0.8273, 0.9996, 0.5988], ["N", 0.6644, 0.1679, 0.5991], ["N", 0.8295, 0.4982, 0.5985], ["N", 0.9957, 0.835, 0.5992], ["N", 0.0019, 0.3355, 0.599], ["Ga", 0.1661, 0.6679, 0.5569], ["Ga", 0.3327, 0.9999, 0.5567], ["Ga", 0.1665, 0.1674, 0.5572], ["Ga", 0.334, 0.5015, 0.557], ["Ga", 0.5003, 0.8337, 0.5568], ["Ga", 0.4998, 0.3339, 0.5571], ["Ga", 0.6668, 0.6667, 0.5572], ["Ga", 0.8323, 0.9992, 0.5566], ["Ga", 0.666, 0.1667, 0.5564], ["Ga", 0.8328, 0.4999, 0.5564], ["Ga", 0.9997, 0.8333, 0.5569], ["Ga", 0.001, 0.3339, 0.5566], ["N", 0.0, 0.5, 0.5426], ["N", 0.1667, 0.8333, 0.5426], ["N", 0.0, 0.0, 0.5426], ["N", 0.1667, 0.3333, 0.5426], ["N", 0.3333, 0.6667, 0.5426], ["N", 0.3333, 0.1667, 0.5426], ["N", 0.5, 0.5, 0.5426], ["N", 0.6667, 0.8333, 0.5426], ["N", 0.5, 0.0, 0.5426], ["N", 0.6667, 0.3333, 0.5426], ["N", 0.8333, 0.6667, 0.5426], ["N", 0.8333, 0.1667, 0.5426], ["Ga", 0.0, 0.5, 0.4998], ["Ga", 0.1667, 0.8333, 0.4998], ["Ga", 0.0, 0.0, 0.4998], ["Ga", 0.1667, 0.3333, 0.4998], ["Ga", 0.3333, 0.6667, 0.4998], ["Ga", 0.3333, 0.1667, 0.4998], ["Ga", 0.5, 0.5, 0.4998], ["Ga", 0.6667, 0.8333, 0.4998], ["Ga", 0.5, 0.0, 0.4998], ["Ga", 0.6667, 0.3333, 0.4998], ["Ga", 0.8333, 0.6667, 0.4998], ["Ga", 0.8333, 0.1667, 0.4998], ["N", 0.1667, 0.6667, 0.4858], ["N", 0.3333, 1.0, 0.4858], ["N", 0.1667, 0.1667, 0.4858], ["N", 0.3333, 0.5, 0.4858], ["N", 0.5, 0.8333, 0.4858], ["N", 0.5, 0.3333, 0.4858], ["N", 0.6667, 0.6667, 0.4858], ["N", 0.8333, 1.0, 0.4858], ["N", 0.6667, 0.1667, 0.4858], ["N", 0.8333, 0.5, 0.4858], ["N", 0.0, 0.8333, 0.4858], ["N", 1.0, 0.3333, 0.4858], ["Ga", 0.1667, 0.6667, 0.443], ["Ga", 0.3333, 1.0, 0.443], ["Ga", 0.1667, 0.1667, 0.443], ["Ga", 0.3333, 0.5, 0.443], ["Ga", 0.5, 0.8333, 0.443], ["Ga", 0.5, 0.3333, 0.443], ["Ga", 0.6667, 0.6667, 0.443], ["Ga", 0.8333, 1.0, 0.443], ["Ga", 0.6667, 0.1667, 0.443], ["Ga", 0.8333, 0.5, 0.443], ["Ga", 0.0, 0.8333, 0.443], ["Ga", 1.0, 0.3333, 0.443], ["N", 0.0, 0.5, 0.429], ["N", 0.1667, 0.8333, 0.429], ["N", 0.0, 0.0, 0.429], ["N", 0.1667, 0.3333, 0.429], ["N", 0.3333, 0.6667, 0.429], ["N", 0.3333, 0.1667, 0.429], ["N", 0.5, 0.5, 0.429], ["N", 0.6667, 0.8333, 0.429], ["N", 0.5, 0.0, 0.429], ["N", 0.6667, 0.3333, 0.429], ["N", 0.8333, 0.6667, 0.429], ["N", 0.8333, 0.1667, 0.429], ["Ga", 0.0, 0.5, 0.3863], ["Ga", 0.1667, 0.8333, 0.3863], ["Ga", 0.0, 0.0, 0.3863], ["Ga", 0.1667, 0.3333, 0.3863], ["Ga", 0.3333, 0.6667, 0.3863], ["Ga", 0.3333, 0.1667, 0.3863], ["Ga", 0.5, 0.5, 0.3863], ["Ga", 0.6667, 0.8333, 0.3863], ["Ga", 0.5, 0.0, 0.3863], ["Ga", 0.6667, 0.3333, 0.3863], ["Ga", 0.8333, 0.6667, 0.3863], ["Ga", 0.8333, 0.1667, 0.3863], ["N", 0.1667, 0.6667, 0.3723], ["N", 0.3333, 1.0, 0.3723], ["N", 0.1667, 0.1667, 0.3723], ["N", 0.3333, 0.5, 0.3723], ["N", 0.5, 0.8333, 0.3723], ["N", 0.5, 0.3333, 0.3723], ["N", 0.6667, 0.6667, 0.3723], ["N", 0.8333, 1.0, 0.3723], ["N", 0.6667, 0.1667, 0.3723], ["N", 0.8333, 0.5, 0.3723], ["N", 0.0, 0.8333, 0.3723], ["N", 1.0, 0.3333, 0.3723], ["H", 0.3333, 1.0, 0.35], ["H", 0.1667, 0.1667, 0.35], ["H", 0.3333, 0.5, 0.35], ["H", 0.5, 0.8333, 0.35], ["H", 0.6667, 0.6667, 0.35], ["H", 0.6667, 0.1667, 0.35], ["H", 0.8333, 0.5, 0.35], ["H", 0.0, 0.8333, 0.35], ["H", 1.0, 0.3333, 0.35], ["Ga", 0.0022, 0.5002, 0.0079], ["Ga", 0.1696, 0.8346, 0.0009], ["Ga", 0.9988, 0.9942, 0.9985], ["Ga", 0.1707, 0.3304, 0.0074], ["Ga", 0.3375, 0.6618, 0.9989], ["Ga", 0.3346, 0.1662, 0.0012], ["Ga", 0.5063, 0.4989, 0.0009], ["Ga", 0.67, 0.831, 0.9973], ["Ga", 0.5041, 0.9993, 0.9985], ["Ga", 0.6585, 0.3239, 0.9992], ["Ga", 0.8374, 0.6616, 0.9955], ["Ga", 0.8347, 0.1694, 0.9984], ["N", 0.1716, 0.6657, 0.0141], ["N", 0.3387, 0.0007, 0.0143], ["N", 0.1632, 0.1609, 0.015], ["N", 0.3364, 0.498, 0.0148], ["N", 0.5025, 0.83, 0.013], ["N", 0.4995, 0.3315, 0.0155], ["N", 0.6749, 0.6678, 0.013], ["N", 0.8347, 0.001, 0.0125], ["N", 0.6677, 0.1641, 0.0141], ["N", 0.8314, 0.4942, 0.0132], ["N", 0.9992, 0.8273, 0.0137], ["N", 0.0036, 0.3329, 0.0146], ["Ga", 0.1696, 0.669, 0.0574], ["Ga", 0.3353, 0.0005, 0.0566], ["Ga", 0.1659, 0.1634, 0.0576], ["Ga", 0.3358, 0.5018, 0.0576], ["Ga", 0.5017, 0.834, 0.0557], ["Ga", 0.4999, 0.3331, 0.0571], ["Ga", 0.6691, 0.6683, 0.0557], ["Ga", 0.833, 0.9995, 0.0555], ["Ga", 0.666, 0.1659, 0.0563], ["Ga", 0.8301, 0.4999, 0.0568], ["Ga", 0.9988, 0.8318, 0.056], ["Ga", 0.9986, 0.3312, 0.0583], ["N", 0.0, 0.5, 0.0708], ["N", 0.1667, 0.8333, 0.0708], ["N", 0.0, 0.0, 0.0708], ["N", 0.1667, 0.3333, 0.0708], ["N", 0.3333, 0.6667, 0.0708], ["N", 0.3333, 0.1667, 0.0708], ["N", 0.5, 0.5, 0.0708], ["N", 0.6667, 0.8333, 0.0708], ["N", 0.5, 0.0, 0.0708], ["N", 0.6667, 0.3333, 0.0708], ["N", 0.8333, 0.6667, 0.0708], ["N", 0.8333, 0.1667, 0.0708], ["Ga", 0.0, 0.5, 0.1136], ["Ga", 0.1667, 0.8333, 0.1136], ["Ga", 0.0, 0.0, 0.1136], ["Ga", 0.1667, 0.3333, 0.1136], ["Ga", 0.3333, 0.6667, 0.1136], ["Ga", 0.3333, 0.1667, 0.1136], ["Ga", 0.5, 0.5, 0.1136], ["Ga", 0.6667, 0.8333, 0.1136], ["Ga", 0.5, 0.0, 0.1136], ["Ga", 0.6667, 0.3333, 0.1136], ["Ga", 0.8333, 0.6667, 0.1136], ["Ga", 0.8333, 0.1667, 0.1136], ["N", 0.1667, 0.6667, 0.1275], ["N", 0.3333, 1.0, 0.1275], ["N", 0.1667, 0.1667, 0.1275], ["N", 0.3333, 0.5, 0.1275], ["N", 0.5, 0.8333, 0.1275], ["N", 0.5, 0.3333, 0.1275], ["N", 0.6667, 0.6667, 0.1275], ["N", 0.8333, 1.0, 0.1275], ["N", 0.6667, 0.1667, 0.1275], ["N", 0.8333, 0.5, 0.1275], ["N", 0.0, 0.8333, 0.1275], ["N", 1.0, 0.3333, 0.1275], ["Ga", 0.1667, 0.6667, 0.1703], ["Ga", 0.3333, 1.0, 0.1703], ["Ga", 0.1667, 0.1667, 0.1703], ["Ga", 0.3333, 0.5, 0.1703], ["Ga", 0.5, 0.8333, 0.1703], ["Ga", 0.5, 0.3333, 0.1703], ["Ga", 0.6667, 0.6667, 0.1703], ["Ga", 0.8333, 1.0, 0.1703], ["Ga", 0.6667, 0.1667, 0.1703], ["Ga", 0.8333, 0.5, 0.1703], ["Ga", 0.0, 0.8333, 0.1703], ["Ga", 1.0, 0.3333, 0.1703], ["N", 0.0, 0.5, 0.1843], ["N", 0.1667, 0.8333, 0.1843], ["N", 0.0, 0.0, 0.1843], ["N", 0.1667, 0.3333, 0.1843], ["N", 0.3333, 0.6667, 0.1843], ["N", 0.3333, 0.1667, 0.1843], ["N", 0.5, 0.5, 0.1843], ["N", 0.6667, 0.8333, 0.1843], ["N", 0.5, 0.0, 0.1843], ["N", 0.6667, 0.3333, 0.1843], ["N", 0.8333, 0.6667, 0.1843], ["N", 0.8333, 0.1667, 0.1843], ["Ga", 0.0, 0.5, 0.2271], ["Ga", 0.1667, 0.8333, 0.2271], ["Ga", 0.0, 0.0, 0.2271], ["Ga", 0.1667, 0.3333, 0.2271], ["Ga", 0.3333, 0.6667, 0.2271], ["Ga", 0.3333, 0.1667, 0.2271], ["Ga", 0.5, 0.5, 0.2271], ["Ga", 0.6667, 0.8333, 0.2271], ["Ga", 0.5, 0.0, 0.2271], ["Ga", 0.6667, 0.3333, 0.2271], ["Ga", 0.8333, 0.6667, 0.2271], ["Ga", 0.8333, 0.1667, 0.2271], ["N", 0.1667, 0.6667, 0.2411], ["N", 0.3333, 1.0, 0.2411], ["N", 0.1667, 0.1667, 0.2411], ["N", 0.3333, 0.5, 0.2411], ["N", 0.5, 0.8333, 0.2411], ["N", 0.5, 0.3333, 0.2411], ["N", 0.6667, 0.6667, 0.2411], ["N", 0.8333, 1.0, 0.2411], ["N", 0.6667, 0.1667, 0.2411], ["N", 0.8333, 0.5, 0.2411], ["N", 0.0, 0.8333, 0.2411], ["N", 1.0, 0.3333, 0.2411], ["H", 0.3333, 1.0, 0.2634], ["H", 0.1667, 0.1667, 0.2634], ["H", 0.3333, 0.5, 0.2634], ["H", 0.5, 0.8333, 0.2634], ["H", 0.6667, 0.6667, 0.2634], ["H", 0.6667, 0.1667, 0.2634], ["H", 0.8333, 0.5, 0.2634], ["H", 0.0, 0.8333, 0.2634], ["H", 1.0, 0.3333, 0.2634], ["O", 0.6305, 0.3174, 0.9603], ["Tm", 0.3043, 0.4196, 0.74], ["Tm", 0.2201, 0.9909, 0.8694], ["O", 0.6816, 0.8323, 0.9566], ["Tm", 0.4224, 0.6462, 0.8105], ["O", 0.697, 0.4914, 0.6996], ["Tm", 0.499, 0.6357, 0.9301], ["O", 0.8992, 0.4196, 0.7046], ["O", 0.823, 0.1706, 0.6521], ["O", 0.3091, 0.1006, 0.7987], ["O", 0.6875, 0.6719, 0.9007], ["O", 0.0893, 0.3256, 0.7611], ["O", 0.9566, 0.1098, 0.7977], ["Ga", 0.6585, 0.1547, 0.669], ["Tm", 0.6466, 0.7948, 0.8682], ["O", 0.8993, 0.4788, 0.8897], ["O", 0.1833, 0.9353, 0.7122], ["O", 0.9782, 0.802, 0.791], ["Tm", 0.7083, 0.0425, 0.9331], ["O", 0.2779, 0.5872, 0.8525], ["O", 0.6256, 0.1147, 0.7979], ["Tm", 0.6179, 0.7502, 0.7458], ["O", 0.1544, 0.1275, 0.8485], ["Tm", 0.7669, 0.3495, 0.8084], ["O", 0.6353, 0.3912, 0.9053], ["O", 0.4976, 0.5055, 0.6553], ["O", 0.385, 0.4469, 0.9061], ["O", 0.7913, 0.9554, 0.9028], ["O", 0.6842, 0.0809, 0.7023], ["Tm", 0.7202, 0.5284, 0.8674], ["O", 0.4148, 0.3298, 0.7627], ["O", 0.4023, 0.9741, 0.7576], ["Tm", 0.2641, 0.4028, 0.8681], ["O", 0.8617, 0.5768, 0.8301], ["O", 0.847, 0.2101, 0.9598], ["O", 0.7306, 0.9922, 0.7571], ["O", 0.975, 0.0075, 0.6523], ["Tm", 0.7287, 0.9894, 0.8068], ["O", 0.6411, 0.7738, 0.7928], ["Ga", 0.8994, 0.3229, 0.8762], ["O", 0.0379, 0.9463, 0.8995], ["O", 0.9756, 0.4833, 0.6517], ["Ga", 0.8316, 0.4843, 0.6737], ["O", 0.1878, 0.8343, 0.8377], ["O", 0.3012, 0.7509, 0.7934], ["O", 0.1772, 0.4725, 0.7105], ["O", 0.5041, 0.5015, 0.9619], ["O", 0.8289, 0.9203, 0.8423], ["O", 0.1666, 0.8801, 0.6537], ["Tm", 0.3155, 0.1126, 0.7438], ["O", 0.8292, 0.6362, 0.6533], ["Tm", 0.0149, 0.3403, 0.6791], ["Tm", 0.3409, 0.7942, 0.8663], ["Tm", 0.5565, 0.1925, 0.8808], ["O", 0.3584, 0.1456, 0.9032], ["Tm", 0.0837, 0.014, 0.805], ["O", 0.6443, 0.4442, 0.7929], ["Tm", 0.0665, 0.327, 0.8083], ["O", 0.0505, 0.2927, 0.8813], ["O", 0.4959, 0.0144, 0.6535], ["O", 0.849, 0.6379, 0.9555], ["O", 0.3105, 0.1723, 0.9624], ["O", 0.1931, 0.8409, 0.9618], ["Tm", 0.6878, 0.6652, 0.6804], ["O", 0.868, 0.2584, 0.8378], ["O", 0.7738, 0.3352, 0.7591], ["O", 0.596, 0.3263, 0.8451], ["Tm", 0.4797, 0.3274, 0.6831], ["Tm", 0.1513, 0.0617, 0.6791], ["O", 0.7383, 0.1941, 0.8997], ["Tm", 0.3467, 0.5683, 0.6791], ["Tm", 0.9543, 0.1088, 0.7474], ["Tm", 0.9836, 0.8082, 0.7412], ["O", 0.5166, 0.9891, 0.9582], ["O", 0.3702, 0.7694, 0.7156], ["Tm", 0.0066, 0.4623, 0.7446], ["O", 0.3383, 0.6463, 0.9591], ["O", 0.6635, 0.3177, 0.6554], ["Tm", 0.8099, 0.9953, 0.6801], ["O", 0.3233, 0.71, 0.6529], ["O", 0.4053, 0.6086, 0.7646], ["Tm", 0.6431, 0.4257, 0.7454], ["O", 0.293, 0.399, 0.8187], ["O", 0.8112, 0.8436, 0.7119], ["O", 0.9964, 0.4642, 0.7952], ["O", 0.6606, 0.8166, 0.6545], ["Tm", 0.7543, 0.6642, 0.8028], ["O", 0.005, 0.9746, 0.9594], ["O", 0.5977, 0.6052, 0.8415], ["Tm", 0.4371, 0.3226, 0.8092], ["Tm", 0.4583, 0.3284, 0.9333], ["Tm", 0.0681, 0.6785, 0.8063], ["Tm", 0.6262, 0.1151, 0.7453], ["Tm", 0.317, 0.8674, 0.6798], ["O", 0.084, 0.0237, 0.7567], ["Tm", 0.9662, 0.0674, 0.8739], ["O", 0.4791, 0.796, 0.9028], ["O", 0.2463, 0.8563, 0.902], ["O", 0.3359, 0.177, 0.6535], ["Tm", 0.1878, 0.9974, 0.9354], ["Tm", 0.8487, 0.8223, 0.9293], ["O", 0.5232, 0.2185, 0.7217], ["Ga", 0.3012, 0.7751, 0.7516], ["O", 0.2899, 0.2439, 0.7091], ["O", 0.7555, 0.6581, 0.7544], ["O", 0.9926, 0.1538, 0.7025], ["O", 0.1923, 0.3856, 0.6532], ["Tm", 0.804, 0.4342, 0.9327], ["O", 0.4993, 0.5704, 0.712], ["O", 0.426, 0.0216, 0.8552], ["Tm", 0.3446, 0.8181, 0.9373], ["O", 0.0957, 0.6883, 0.7526], ["O", 0.5248, 0.849, 0.8368], ["Tm", 0.4072, 0.9748, 0.8077]]}, "definitions": "The barrier for holes is the channel's valence edge less the insulator's, and that for electrons is the insulator's conduction edge less the channel's. By our own rule, the glass's valence edge passes over one filled level for every 20 anions, which in oxides usually puts it 0.2 to 0.7 eV under the highest, and with nitrogen can put it further. Its conduction edge passes over up to as many empty levels that are spread over fewer than ten atoms.", "run_times": ["r²SCAN and HSE06 on the channel's crystal in our DFT code (4 atoms): 11 s on 16 vCPUs (Intel Xeon).", "melt, quench and vibrations of the glass with PET-MAD, 6 runs (100 atoms): 1,895 to 3,968 s each on 4 vCPUs (AMD EPYC).", "r²SCAN relaxation of the glass in our DFT code, 6 runs (100 atoms): 242 to 997 s each on 16 vCPUs (AMD EPYC, Intel Xeon).", "levels of the glass in our DFT code, once with HSE06 and twice with dielectric-dependent PBE0, 6 runs (100 atoms): 244 to 625 s each on 16 vCPUs (AMD EPYC, Intel Xeon).", "melt and quench of the insulator on the channel with PET-MAD, 10 runs (282 atoms): 1,004 to 2,566 s each on 16 vCPUs (AMD EPYC, Intel Xeon).", "r²SCAN relaxation of the stack in our DFT code, 10 runs (372 atoms): 448 to 1,087 s each on 16 vCPUs (AMD EPYC, Intel Xeon)."]}